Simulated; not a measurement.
{"formula": "ZnAs", "space_group": "Pbca", "property": "relaxed structure and ground state", "method": {"name": "r²SCAN+rVV10", "program": "dft", "in_general": "The crystal is relaxed with density functional theory in a plane-wave PAW code, using r²SCAN+rVV10, with spin. That is r²SCAN, a meta-GGA functional, with the nonlocal rVV10 term for dispersion forces. DFT starts from a learned potential's guess (PET-MAD or PET-OMat) where that lies near the starting structure, and from the starting structure too where the guess goes far. A few collinear magnetic orders are tried wherever a moment survives, and the relaxation keeps the starting symmetry unless such an order lowers it. All this is at 0 K, for perfectly ordered crystals, without zero-point energy, spin–orbit coupling or a Hubbard U."}, "structure": {"cell": {"a": 5.649, "b": 7.212, "c": 7.523}, "sites": [["Zn", "8c", 0.0368, 0.1152, 0.1333], ["As", "8c", 0.1373, 0.5742, 0.8987]], "relaxed_in": "r²SCAN+rVV10", "starting_structure": "a measured one from the Crystallography Open Database", "before_relaxation": {"space_group": "Pbca", "cell": {"a": 5.673, "b": 7.275, "c": 7.557}, "sites": [["Zn", "8c", 0.0414, 0.1202, 0.1355], ["As", "8c", 0.1382, 0.5727, 0.8992]]}}, "values": {"volume_Å3_per_atom": 19.15, "density_g_per_cm3": 6.08, "formation_energy_eV_per_atom": -0.192, "cohesive_energy_eV_per_atom": 2.56, "band_gap_eV": 0.6, "least_direct_gap_eV": 1.04, "magnetic_order": "none"}, "measured": ["Measured at 300 K: a = 5.673 Å, b = 7.275 Å and c = 7.557 Å (Fischer et al., Inorganic Chemistry, 2014; COD 4340532). The relaxed volume is 1.7% smaller. In the measured cell, the relaxed fractional coordinates put every atom within 0.05 Å of its measured place."], "notes_on_the_results": {"notes": ["Relaxed ZnAs: space group Pbca, 16 atoms in the primitive cell, 19.15 Å³ per atom, 6.08 g/cm³", "Neighbours: Zn has 4 As at 2.46 to 2.65 Å and 1 Zn at 2.64 Å [ZnAs₄, with angles of 89 to 132°]. As has 1 As at 2.42 Å and 4 Zn at 2.46 to 2.65 Å.", "Formation energy: −0.192 eV per atom, from hcp Zn (space group P6_3/mmc) and grey As (space group R-3m).", "Magnetism: no moments survive from a start with parallel spins.", "Band gap (r²SCAN+rVV10): 0.60 eV, indirect, from a point near k = (0.45, 0, 0) to a point near k = (0.28, 0.24, 0.12). The least direct gap is 1.04 eV, at a point near k = (0.32, 0.17, 0.08). Here k is in the reciprocal axes of the conventional cell."]}, "run_times": {"this_calculation": ["r²SCAN+rVV10 single point (16 atoms, 36 k-points, spin-polarised): 16 s on 16 vCPUs (Intel Xeon).", "r²SCAN+rVV10 single point, 2 runs (16 atoms): 21 s (120 k-points) and 67 s (128 k-points) on 4 vCPUs.", "r²SCAN+rVV10 relaxation (16 atoms, 72 k-points, 6 steps): 10 s on 16 vCPUs (AMD EPYC).", "r²SCAN+rVV10 single point with band energies (16 atoms, 72 k-points, bands at 104 k-points): 3 s on one H100 GPU.", "r²SCAN+rVV10 single point with band energies, 4 runs (16 atoms, 72 k-points): from 15 s (bands at 44 k-points) to 28 s (bands at 45 k-points) on 4 vCPUs, summing to 78 s.", "Together these used 18 vCPU-minutes and 3 s of an H100."]}}